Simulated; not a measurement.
{"formula": "Rb4NpF10", "space_group": "I4/m", "property": "relaxed structure and formation energy", "method": {"name": "r²SCAN+U (U = 1 eV on Np)", "program": "dft", "known_error": "On 18 oxides and halides of Np and Pu in our tests, each left out of the fit of its elements' energies, it missed measured formation enthalpies by 0.04 eV per atom on average, but, partly against estimated enthalpies, it put some halides 0.05 to 0.27 too low."}, "notes": ["A learned potential took the relaxation's first steps, and DFT finished it. No distortion of lower symmetry was looked for, except any that an order of spins or orbitals brings, so the crystal may be unstable against one.", "The values with spin–orbit coupling rest on a further run, with no atom moved and the spins started along c. All the others leave it out.", "The hull is built from a list of measured and predicted phases of these elements, in the same method. Most of those were relaxed by a learned potential and then loosely by DFT, which in a few left the potential's cell as it was.", "The energies of the metals with a U, and of O₂, F₂ and Cl₂, each have a shift that is fitted to measured formation enthalpies.", "In our tests on halides, partly against estimated enthalpies, the method favoured trivalent Np too much, by up to 0.25 eV per atom, which bears on the energy above the hull.", "The states at the Fermi level are averaged over about 0.1 eV.", "A label such as F1 counts that element's sites, in the structure's order.", "The formation energy is relative to bcc Rb, Np's fitted energy and F₂'s fitted energy.", "Our list of phases has no other structure of this formula, so none was compared.", "The moments on neptunium are the spins alone, without the orbital moment, which opposes the spin and is usually as large or larger. The real moments on neptunium, and their order, may be quite different, or they may vanish.", "Neptunium has no stable isotope, so this crystal is radioactive.", "The formation energy isn't corrected for spin–orbit coupling.", "r²SCAN+U can choose the wrong magnetic order, or give one to a crystal that really has none."], "caution": "Some of these results are doubtful; see the notes after them.", "structure": {"cell": {"a": 9.87, "c": 6.179}, "sites": [["Rb", "8h", 0.1979, 0.3999, 0], ["Np", "2a", 0, 0, 0], ["F", "4d", 0, 0.5, 0.25], ["F", "16i", 0.0829, 0.1568, 0.2003]], "relaxed_in": "r²SCAN+U (U = 1 eV on Np)", "before_relaxation": {"source": "a calculated one from the Alexandria database", "space_group": "I4/m", "cell": {"a": 9.967, "c": 6.399}, "sites": [["Rb", "8h", 0.1925, 0.4062, 0], ["Np", "2a", 0, 0, 0], ["F", "4d", 0, 0.5, 0.25], ["F", "16i", 0.0878, 0.1524, 0.1943]]}}, "values": {"formation_energy_eV_per_atom": -3.064, "energy_above_hull_meV_per_atom": 27, "band_gap_eV": 0.0, "states_at_fermi_level_per_eV_per_atom": 0.52, "unenhanced_sommerfeld_coefficient_mJ_per_K2_per_mol_of_atoms": 1.23, "density_g_per_cm3": 4.24, "volume_Å3_per_atom": 20.06, "magnetic_order": "ferromagnetic", "kind_of_order_is_decided_in_this_method": false, "net_moment_μB_per_formula_unit": 1.0, "band_gap_with_spin_orbit_eV": 0.0, "states_at_fermi_level_with_spin_orbit_per_eV_per_atom": 0.52, "dimensions_of_bonding": 3, "is_polar": false, "nearest_neighbours_Å": {"Np–F": 2.14, "Rb–F": 2.68}, "neighbours": {"Rb": "8 F at 2.68 to 2.96 Å [distorted RbF₈ cube]", "Np": "8 F at 2.14 Å [NpF₈ cube]", "F1": "4 Rb at 2.68 Å", "F2": "1 Np at 2.14 Å and 3 Rb (1 at 2.90, 1 at 2.93 and 1 at 2.96 Å)"}, "lowest_mixture_of_other_formulas": [{"formula": "Rb3NpF8", "space_group": "I4/mmm", "share_of_atoms": 0.8, "formation_energy_eV_per_atom": -3.351, "structure_is_from": "Alexandria"}, {"formula": "RbF2", "space_group": "I4/mmm", "share_of_atoms": 0.2, "formation_energy_eV_per_atom": -2.052, "structure_is_from": "Alexandria"}], "energy_above_that_mixture_meV_per_atom": 27}, "notes_on_the_results": {"notes": ["The magnetic order is undecided, since the lowest states are too close to rank with confidence.", "Occupations of the f shells' natural orbitals, out of 1 for each spin, with U = 1 eV on Np: Np, majority 0.99, 0.48, 0.25, 0.22, 0.18, 0.16, 0.12 and minority 0.23, 0.16 × 2, 0.15, 0.09, 0.08, 0.07. These 5f orbitals are found without spin–orbit coupling, which would mix them, so the real states are combinations of them.", "The electrons with a U may settle in several states, and this is the lowest that a search found in this cell. The orbitals with a U have less symmetry than the starting structure, and the atoms were free to follow.", "Any gap is under 0.05 eV. Its Fermi level lies less than 0.1 eV below a gap of about 0.7 eV, with 1 hole between them for every 15 atoms.", "The crystal comes out as a metal with its U, which suits insulators: a U favours moments, and an order of charges or orbitals that would open a gap can be missed."]}, "run_times": {"relaxation_and_ground_state": ["The learned potential PET-OMat, first guess at the structure, which DFT may not use (15 atoms): 13 s on 4 vCPUs (Intel Xeon).", "r²SCAN+U single point, 11 runs: from 25 s (15 atoms, 81 k-points, light settings) to 5.0 min (15 atoms, 90 k-points, spin-polarised, light settings) on 4 vCPUs (Intel Xeon), summing to 18 min.", "r²SCAN+U single point, 8 runs (spin-polarised): from 30 s (15 atoms, 192 k-points, light settings) to 8.8 min (30 atoms, 48 k-points, light settings) on 16 vCPUs (Intel Xeon), summing to 25 min.", "r²SCAN+U single point (30 atoms, 160 k-points, spin-polarised): 16 min on 32 vCPUs (Intel Xeon).", "r²SCAN+U search for the lowest filling of the orbitals, 2 runs (spin-polarised, light settings): 1.8 min (30 atoms, 9 k-points) and 4.3 min (15 atoms, 3×3×3 k-mesh) on 4 vCPUs (Intel Xeon).", "r²SCAN+U relaxation, 6 runs (spin-polarised): from 2.4 min (15 atoms, 81 k-points, 8 steps) to 22 min (30 atoms, 160 k-points, 5 steps) on 16 vCPUs (Intel Xeon), summing to 69 min.", "r²SCAN+U relaxation (30 atoms, 72 k-points, spin-polarised, 8 steps): 78 min on 32 vCPUs (Intel Xeon).", "r²SCAN+U relaxation, with its SCF unconverged (30 atoms, 72 k-points, spin-polarised): 4.7 min on 16 vCPUs (Intel Xeon).", "r²SCAN+U single point with band energies, 2 runs (15 atoms, 320 k-points, spin-polarised): 2.0 min (bands at 38 k-points) and 2.5 min (bands at 216 k-points) on 16 vCPUs (Intel Xeon).", "r²SCAN+U single point with density of states (15 atoms, 75 k-points, 600-point k-mesh for the density of states, spin-polarised): 91 s on 16 vCPUs (Intel Xeon).", "r²SCAN+U+SOC single point with density of states (15 atoms, 75 k-points, 600-point k-mesh for the density of states): 10 min on 16 vCPUs (Intel Xeon).", "Together these used 83 vCPU-hours."]}}